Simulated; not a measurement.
{"reaction": "TiCp2I2 → TiCp2I + I", "what": "Loss of I from bis(cyclopentadienyl)diiodotitanium as a radical, in the gas", "ligands": {"Cp": "cyclopentadienyl"}, "about": "Each species is calculated as one uncharged molecule in vacuum, in its lowest form found, whatever its form in a real solid, liquid or vapour. Molecules are chosen to fill series, and some have never been made.", "series": ["Loss of I from MCp2I2 as a radical, in the gas", "Loss of X from TiCp2X2 as a radical, in the gas", "Loss of I from TiIₙCp₄₋ₙ as a radical, in the gas"], "method": {"program": "The DFT code, in Gaussian basis sets, with all electrons and scalar relativity (X2C).", "structures": "Shapes, conformers and spins were searched with the learned potential OrbMol-v2. The lowest few of each spin were then relaxed in PBE0-D3(BJ), which also gave the harmonic vibrations. That used x2c-TZVPPall on C and H, and the energies' basis on other atoms.", "energies": "Single points on those structures, each with a search for lower electronic states, in x2c-TZVPPall (quadruple zeta from K on) with added diffuse functions, and with no counterpoise correction. Open shells are unrestricted, and so is a singlet where that lowers it. Each species has the spin that is lowest in ωB97M-V, which is the main method. ωB97M(2) is a double hybrid. Its second-order term can fail badly for a partly filled d shell, above all in the first row.", "CCSD(T)": "On restricted Hartree–Fock orbitals, in x2c-TZVPPall, plus MP2's change on going to x2c-QZVPPall with added diffuse functions. Hf to Hg instead have cc-pwCVTZ-PP and cc-pwCVQZ-PP, with core potentials. The valence is correlated, with any shells just under it, and the rest is frozen. It isn't extrapolated to a complete basis.", "thermal_terms": "An ideal gas at 1 bar, of rigid rotors with PBE0-D3(BJ)'s unscaled harmonic vibrations. The entropy of modes under about 100 cm⁻¹ is damped by Grimme's formula. Only one conformer counts, so entropies and free energies of floppy molecules are rough. All the methods share these terms, and the spin–orbit shift.", "charges_and_bond_orders": "Intrinsic charges and spin populations come from the DFT code's own form of intrinsic atomic orbitals, and bond orders are Wiberg–Mayer indices in similar orbitals.", "spin_orbit_coupling": "Its shift is that of self-consistent two-component PBE0, in a triple-zeta basis with spin–orbit core potentials on heavy atoms. A light degenerate radical has its first-order lowering instead, and a free F, Cl or Br atom has its hydride's shift plus that lowering (an atom's from the DFT code's built-in PBE atom)."}, "check_against_measurements": "On 30 measured transition metals' bond enthalpies (nearly all to F, Cl or methyl, and none of them to Zr or Hf), ωB97M-V is off by a mean of 18 kJ/mol (4.8%), and passes the marks that were set beforehand. Its changes between like molecules are 23% off, and 47 of the 49 clear ones have the right sign. The other methods' mean errors are PBE0-D3(BJ) 3.7%, r²SCAN-D4 6.2%, ωB97M(2) 5.3%, CCSD(T) 3.8% on 25. CCSD(T)'s leaves out 1 case with a free Cu atom or opposed spins, withheld by a rule made after this check showed that such values can be far off.", "check_of_the_search": "Of 139 random reactions that were searched again, with 2.5 times the effort and other random starts, 0 of 263 species and 2 of 32 saddles came out over 4 kJ/mol lower. The largest fall in a barrier was 41 kJ/mol (13%). The reaction enthalpies moved by a mean of 0.1 kJ/mol (0.04%). That leaves out 1 whose repeat hadn't ended.", "doubts": ["Some of these results are doubtful; see the notes after them."], "products_less_reactants": {"enthalpy_at_298_K_kJ_per_mol": {"ωB97M-V": 141.5, "PBE0-D3(BJ)": 170.1, "r²SCAN-D4": 183.5, "ωB97M(2)": 202.8, "CCSD(T)": 197.4}, "agreement": "The 5 values agree on its sign. They span 61 kJ/mol, or 43% of ωB97M-V's.", "its_parts_kJ_per_mol": {"ωB97M-V electronic energy": 176.2, "spin–orbit shift": -30.2, "PBE0-D3(BJ) zero-point energy": -6.0, "heating to 298 K": 1.6}, "PBE0-D3(BJ)_entropy_at_298_K_J_per_mol_K": 149, "ωB97M-V_Gibbs_energy_at_1_bar_kJ_per_mol": {"298 K": 97, "500 K": 66, "700 K": 36}, "D3(BJ)_dispersion's_part_of_PBE0's_value_kJ_per_mol": 23.4}, "the_broken_bond_in_PBE0-D3(BJ)": {"ligand": "I", "distances_Å": {"Ti–I": 2.738}, "bond_order": 0.81, "relaxed_force_constant_N_per_m": 90, "ligand's_intrinsic_charge_e": -0.38, "ligand's_Bader_charge_e": -0.54, "electronic_energy_to_part_the_unrelaxed_fragments_kJ_per_mol": 250, "their_relaxation_afterwards_kJ_per_mol": {"the rest": -45, "the ligand": 0}}, "ceilings_on_the_rate": {"method": "A rough ceiling, as no path was searched: the equilibrium constant, times the rate at which the two products would rejoin if every collision of hard spheres 5 Å across did so, and at most kT/h. A barrier to rejoining, a change of spin or the need to line up makes the real rate lower, perhaps by powers of ten. It's the forward rate alone, in the high-pressure limit, so a small molecule at a reactor's pressure can be far slower, and a surface far faster. The rates aren't checked against measurements, and an error of 10 kJ/mol changes one 8-fold at 300 °C. The methods share their entropies, whose error can be tenfold too, and isn't in the spread.", "200 °C": {"log10_of_the_rate_per_s": {"ωB97M-V": 1.8, "PBE0-D3(BJ)": -1.3, "r²SCAN-D4": -2.8, "ωB97M(2)": -4.9, "CCSD(T)": -4.3}, "spread_across_methods_in_powers_of_ten": 6.8, "in_ωB97M-V": {"set_by": "the products' parting", "ΔH_kJ_per_mol": 141, "log10_of_the_prefactor_of_exp(−ΔH/RT)_per_s": 17.4}}, "300 °C": {"log10_of_the_rate_per_s": {"ωB97M-V": 4.5, "PBE0-D3(BJ)": 1.9, "r²SCAN-D4": 0.7, "ωB97M(2)": -1.1, "CCSD(T)": -0.6}, "spread_across_methods_in_powers_of_ten": 5.6, "in_ωB97M-V": {"set_by": "the products' parting", "ΔH_kJ_per_mol": 141, "log10_of_the_prefactor_of_exp(−ΔH/RT)_per_s": 17.4}}, "400 °C": {"log10_of_the_rate_per_s": {"ωB97M-V": 6.4, "PBE0-D3(BJ)": 4.2, "r²SCAN-D4": 3.2, "ωB97M(2)": 1.7, "CCSD(T)": 2.1}, "spread_across_methods_in_powers_of_ten": 4.8, "in_ωB97M-V": {"set_by": "the products' parting", "ΔH_kJ_per_mol": 141, "log10_of_the_prefactor_of_exp(−ΔH/RT)_per_s": 17.4}}}, "species": [{"species": "TiCp2I2", "name": "bis(cyclopentadienyl)diiodotitanium", "formula": "C10H10I2Ti", "spin": "singlet", "starts_relaxed": {"by the learned potential": 32, "by DFT, until clearly higher": 1}, "in_PBE0-D3(BJ)": {"bonds_to_the_centre": [{"ligand": "Cp", "count": 2, "binds": "by 5 of its 5 possible donor atoms", "distances_Å": {"Ti–C": [2.337, 2.353, 2.376, 2.392, 2.395]}, "sum_of_those_bonds'_orders": 1.42, "ligand's_intrinsic_charge_e": -0.15}, {"ligand": "I", "count": 2, "distances_Å": {"Ti–I": 2.738}, "bond_order": 0.81, "relaxed_force_constant_N_per_m": 90, "ligand's_intrinsic_charge_e": -0.38}], "angles_degrees": {"Cp–Ti–Cp": [132], "Cp–Ti–I": [105, 107], "I–Ti–I": [95]}, "centre's_charge_e": {"intrinsic": 1.05, "Bader": 1.73}, "dipole_moment_D": 5.72, "highest_filled_level_eV": -6.36, "orbital_gap_eV": 3.58, "zero_point_energy_kJ_per_mol": 454.4, "entropy_at_298_K_J_per_mol_K": 485, "strongest_harmonic_infrared_bands_[cm⁻¹,km/mol]": [[202, 15], [847, 270], [856, 13], [871, 32], [1044, 17]], "atoms_Å": "Ti 0.000 0.000 0.000; C -1.812 1.382 0.728; C -2.361 0.245 0.089; C -1.971 0.275 -1.257; C -1.158 1.418 -1.452; C -1.098 2.116 -0.229; H -1.898 1.619 1.775; H -2.950 -0.521 0.565; H -2.234 -0.452 -2.008; H -0.699 1.728 -2.377; H -0.563 3.032 -0.053; C 0.609 -0.882 -2.095; C 1.800 -0.489 -1.470; C 1.981 -1.300 -0.324; C 0.909 -2.200 -0.256; C 0.035 -1.924 -1.326; H 0.198 -0.459 -2.996; H 2.451 0.310 -1.784; H 2.785 -1.214 0.388; H 0.759 -2.947 0.503; H -0.885 -2.444 -1.538; I 1.864 1.760 0.961; I -0.495 -1.152 2.433"}}, {"species": "TiCp2I", "name": "bis(cyclopentadienyl)iodotitanium", "formula": "C10H10ITi", "spin": "doublet", "⟨S²⟩_in_ωB97M-V": 0.755, "starts_relaxed": {"by the learned potential": 32, "by DFT, until clearly higher": 2}, "in_PBE0-D3(BJ)": {"bonds_to_the_centre": [{"ligand": "Cp", "count": 2, "binds": "by 5 of its 5 possible donor atoms", "distances_Å": {"Ti–C": [2.339, 2.341, 2.353, 2.364, 2.372]}, "sum_of_those_bonds'_orders": 1.28, "ligand's_intrinsic_charge_e": -0.31}, {"ligand": "I", "count": 1, "distances_Å": {"Ti–I": 2.719}, "bond_order": 0.77, "relaxed_force_constant_N_per_m": 103, "ligand's_intrinsic_charge_e": -0.47}], "angles_degrees": {"Cp–Ti–Cp": [138], "Cp–Ti–I": [111]}, "centre's_charge_e": {"intrinsic": 1.08, "Bader": 1.59}, "centre's_intrinsic_spin_population": 1.05, "dipole_moment_D": 4.33, "highest_filled_level_eV": -5.86, "orbital_gap_eV": 3.91, "zero_point_energy_kJ_per_mol": 448.4, "entropy_at_298_K_J_per_mol_K": 453, "strongest_harmonic_infrared_bands_[cm⁻¹,km/mol]": [[824, 206], [829, 50], [841, 23], [1039, 16], [1048, 26]], "atoms_Å": "Ti 0.000 0.000 0.000; C 1.901 0.091 -1.385; C 2.047 1.067 -0.374; C 2.134 0.408 0.871; C 2.060 -0.979 0.624; C 1.915 -1.172 -0.765; H 1.796 0.280 -2.442; H 2.093 2.133 -0.523; H 2.254 0.878 1.835; H 2.065 -1.757 1.368; H 1.783 -2.124 -1.255; C -0.964 2.077 0.543; C -0.692 2.068 -0.845; C -1.494 1.074 -1.447; C -2.274 0.484 -0.431; C -1.946 1.101 0.793; H -0.501 2.717 1.278; H 0.003 2.710 -1.359; H -1.518 0.824 -2.496; H -2.968 -0.330 -0.557; H -2.344 0.830 1.758; I -1.016 -2.353 0.908"}}, {"species": "I", "name": "iodine atom", "formula": "I", "smiles": "[I]", "spin": "doublet", "⟨S²⟩_in_ωB97M-V": 0.753}], "notes_on_the_results": {"doubts": ["ωB97M-V's reaction energy is 56 kJ/mol below CCSD(T)'s 232 (both electronic), so the main value is unsure."]}, "run_times": ["search over shapes, conformers and spins, with the learned potential OrbMol-v2, 2 runs (22 to 23 atoms): 143 to 146 s each on 4 vCPUs (AMD EPYC).", "PBE0-D3(BJ) relaxations and vibrations, in the DFT code, 2 runs (22 to 23 atoms): 522 to 1,403 s each on 16 vCPUs (Intel Xeon).", "single points in four functionals, with PBE0's charges and bond orders, in the DFT code, 2 runs (22 to 23 atoms): 835 to 906 s each on 16 vCPUs (Intel Xeon).", "PBE0-D3(BJ) relaxations and vibrations, in the DFT code (1 atoms): 6 s on 4 vCPUs (AMD EPYC).", "single points in four functionals, with PBE0's charges and bond orders, in the DFT code (1 atoms): 7 s on 4 vCPUs (AMD EPYC).", "PBE0 single points without and with spin–orbit coupling, in the DFT code, 2 runs (22 to 23 atoms): 63 to 349 s each on 8 vCPUs (AMD EPYC).", "CCSD(T) in a triple-zeta basis, and MP2 in a quadruple-zeta one, in the DFT code, 2 runs (22 to 23 atoms): 74 to 244 s each on one H200.", "PBE0 single points without and with spin–orbit coupling, in the DFT code (1 atoms): 4 s on 4 vCPUs (AMD EPYC).", "CCSD(T) in a triple-zeta basis, and MP2 in a quadruple-zeta one, in the DFT code (1 atoms): 5 s on 4 vCPUs (AMD EPYC).", "PBE0-D3(BJ) single points of the two unrelaxed fragments, in the DFT code (22 atoms): 61 s on 8 vCPUs (AMD EPYC)."]}